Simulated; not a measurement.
{"formula": "Rh2Pt3Cu", "space_group": "P4/mmm", "property": "Bader charges", "method": {"name": "r²SCAN, with Bader's analysis of the density", "program": "our DFT code", "known_error": "In our tests on over 100 crystals, our DFT code's and VASP's mean charges of an element differed by 0.01 e in the median, and by about 0.3 e at most, in perchlorates, where our DFT code's match a calculation with all the electrons."}, "notes": ["Sites are numbered by element in the order of the structure's list, and are given only where an element's atoms differ by 0.05 e or more.", "A Bader charge is not an oxidation state: in a salt it's usually smaller, and in an alloy it also counts how the atoms share the space.", "Our own script averages the atoms' charges, and gives any maximum of the density on a bond between two like atoms of a non-metal or metalloid to those atoms.", "Electrons between the atoms, as in an electride, count as an atom's unless the density has a maximum there.", "The values leave out spin–orbit coupling.", "The remaining notes are on the crystal's structure and ground state.", "The magnetic orders were compared without spin–orbit coupling, which is strong on Rh, and can change which is lowest.", "r²SCAN can give a metal moments that are too large, or that the real one lacks, and can choose the wrong order."], "values": {"mean_charges_e": {"Rh": 0.21, "Pt": -0.27, "Cu": 0.38}, "charges_of_unlike_sites_e": {"Pt1": -0.19, "Pt2": -0.31}, "mean_basin_volumes_Å3": {"Rh": 13.4, "Pt": 16.1, "Cu": 10.2}}, "structure": {"cell": {"a": 2.737, "c": 11.382}, "sites": [["Rh", "2g", 0, 0, 0.17], ["Pt", "1c", 0.5, 0.5, 0], ["Pt", "2h", 0.5, 0.5, 0.3405], ["Cu", "1b", 0, 0, 0.5]], "relaxed_in": "r²SCAN", "starting_structure": "a calculated one from the Alexandria database"}, "ground_state": {"method": "r²SCAN", "program": "our DFT code", "energy_above_hull_meV_per_atom": 28, "magnetic_order": "antiferromagnetic"}, "run_times": {"this_property": ["Our DFT code, r²SCAN single point with Bader charges (6 atoms, 972 k-points, spin-polarised): 1.9 min on 4 vCPUs (AMD EPYC)."]}}